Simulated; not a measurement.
{"formula": "TiNb4Tc5", "space_group": "P4/mmm", "property": "plasma frequency and Fermi velocity", "method": {"name": "r²SCAN", "program": "The DFT code and BoltzTraP2 26.3.1", "known_error": "In our tests on 28 metals, its plasma frequencies missed the measured ones by 13% in the median and were mostly too high, most of all in the magnets Fe and FeSn, at 1.7 and 2.6 times the measured."}, "notes": ["BoltzTraP2 interpolated the bands from 2079 irreducible k-points. The sums over the Fermi surface are at 300 K, without spin–orbit coupling. The plasma frequency is Drude's, unscreened. All electrons are taken to have one mean free path λ, which isn't calculated. Correlations that make electrons heavier are left out."], "values": {"plasma_frequency_eV": 5.54, "rms_fermi_velocity_1e5_m_per_s": 7.82, "resistivity_times_mean_free_path_1e-16_ohm_m2": 13.1, "lowest_plasma_frequency_eV": 5.07, "highest_plasma_frequency_eV": 5.76, "resistivity_times_mean_free_path_along_best_axis_1e-16_ohm_m2": 12.3, "resistivity_times_mean_free_path_along_worst_axis_1e-16_ohm_m2": 15.1}, "structure": {"cell": {"a": 3.161, "c": 15.785}, "sites": [["Ti", "1a", 0, 0, 0], ["Nb", "2g", 0, 0, 0.196], ["Nb", "2g", 0, 0, 0.3987], ["Tc", "1d", 0.5, 0.5, 0.5], ["Tc", "2h", 0.5, 0.5, 0.0987], ["Tc", "2h", 0.5, 0.5, 0.2991]], "relaxed_in": "r²SCAN", "starting_structure": "a calculated one from the Open Quantum Materials Database"}, "ground_state": {"method": "r²SCAN", "program": "dft", "energy_above_hull_meV_per_atom": 8, "magnetic_order": "none"}, "notes_on_the_results": {"notes": ["The plasma frequency is 5.76 eV in the ab plane and 5.07 along c, with a root mean square of 5.54. On their own k-mesh, these sums have 0.30 states per eV and atom at the Fermi level.", "The resistivity times λ is 12.3 × 10⁻¹⁶ Ω m² in the ab plane and 15.1 along c, with a harmonic mean of 13.1."]}, "run_times": {"this_property": ["r²SCAN single point with band energies (10 atoms, 324 k-points, bands at 63 k-points): 32 s on 4 vCPUs (Intel Xeon).", "r²SCAN single point with band energies, 9 runs (10 atoms, 324 k-points): from 12 s (bands at 144 k-points) to 50 s (bands at 1,039 k-points) on 16 vCPUs (Intel Xeon), summing to 3.6 min.", "BoltzTraP2, band interpolation and Boltzmann transport, 5 runs (10 atoms, 9 bands): from 7 s (330 irreducible k-points) to 32 s (2,079 irreducible k-points) on 4 vCPUs (AMD EPYC), summing to 67 s.", "Together these used 65 vCPU-minutes."]}}